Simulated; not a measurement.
{"formula": "SrRhPdSb2", "space_group": "P4/nmm", "property": "relaxed structure and formation energy", "method": {"name": "r²SCAN", "program": "dft", "known_error": "On compounds other than oxides and halides in our tests, it missed measured formation enthalpies by 0.06 eV per atom and volumes by 1.6% on average. Its competing phases and elements may have used any of our builds. Put on one zero, their energies agreed within 0.13 meV per atom in nine of ten, but about one magnetic run in fifty ended in another state."}, "notes": ["A learned potential took the relaxation's first steps, and DFT finished it. No distortion of lower symmetry was looked for, except any that an order of spins or orbitals brings, so the crystal may be unstable against one.", "The values with spin–orbit coupling rest on a further run, with no atom moved. All the others leave it out.", "The hull is built from a list of measured and predicted phases of these elements, in the same method. Most of those were relaxed by a learned potential and then loosely by DFT, which in a few left the potential's cell as it was.", "In our tests the cohesive energies of 22 transition metals missed by 0.4 eV per atom on average, and a compound carries its elements' errors in proportion.", "The states at the Fermi level are averaged over about 0.1 eV.", "A label such as Sb1 counts that element's sites, in the structure's order.", "Our list of phases has no other structure of this formula, so none was compared."], "values": {"formation_energy_eV_per_atom": -0.824, "energy_above_hull_meV_per_atom": 0, "cohesive_energy_eV_per_atom": 4.11, "band_gap_eV": 0.0, "states_at_fermi_level_per_eV_per_atom": 0.48, "unenhanced_sommerfeld_coefficient_mJ_per_K2_per_mol_of_atoms": 1.12, "density_g_per_cm3": 7.9, "volume_Å3_per_atom": 22.72, "magnetic_order": "none", "formation_energy_with_spin_orbit_eV_per_atom": -0.819, "band_gap_with_spin_orbit_eV": 0.0, "states_at_fermi_level_with_spin_orbit_per_eV_per_atom": 0.48, "dimensions_of_bonding": 3, "is_polar": false, "nearest_neighbours_Å": {"Rh–Sb": 2.62, "Pd–Sb": 2.71, "Sr–Pd": 3.47}, "neighbours": {"Sr": "4 Pd at 3.47 Å, 8 Sb at 3.52 Å and 4 Rh at 3.60 Å [1 more Sb at 3.93 Å]", "Rh": "5 Sb (1 at 2.62 and 4 at 2.63 Å) and 4 Sr at 3.60 Å", "Pd": "4 Sb at 2.71 Å, 4 Pd at 3.31 Å and 4 Sr at 3.47 Å", "Sb1": "4 Rh at 2.63 Å, 4 Sb at 3.31 Å and 4 Sr at 3.52 Å", "Sb2": "1 Rh at 2.62 Å, 4 Pd at 2.71 Å and 4 Sr at 3.52 Å [1 more Sr at 3.93 Å]"}, "lowest_mixture_of_other_formulas": [{"formula": "SrPdSb", "space_group": "P-6m2", "share_of_atoms": 0.6, "formation_energy_eV_per_atom": -1.013, "structure_is_by_analogy": true}, {"formula": "RhSb", "space_group": "Pnma", "share_of_atoms": 0.4, "formation_energy_eV_per_atom": -0.524, "structure_is_from": "the Materials Project"}], "energy_above_that_mixture_meV_per_atom": -7}, "structure": {"origin_choice": 2, "cell": {"a": 4.678, "c": 10.382}, "sites": [["Sr", "2c", 0.25, 0.25, 0.2467], ["Rh", "2c", 0.25, 0.25, 0.6165], ["Pd", "2a", 0.75, 0.25, 0], ["Sb", "2b", 0.75, 0.25, 0.5], ["Sb", "2c", 0.25, 0.25, 0.8685]], "relaxed_in": "r²SCAN", "before_relaxation": {"source": "a calculated one from the Open Quantum Materials Database", "space_group": "P4/nmm", "origin_choice": 2, "cell": {"a": 4.687, "c": 10.522}, "sites": [["Sr", "2c", 0.25, 0.25, 0.2448], ["Rh", "2c", 0.25, 0.25, 0.6187], ["Pd", "2a", 0.75, 0.25, 0], ["Sb", "2b", 0.75, 0.25, 0.5], ["Sb", "2c", 0.25, 0.25, 0.8681]]}}, "notes_on_the_results": {"notes": ["The formation energy is relative to fcc Sr (ferromagnetic in r²SCAN, unlike the real metal; the moments lower that metal by about 8 meV per Sr atom), fcc Rh, fcc Pd (ferromagnetic in r²SCAN, unlike the real metal; the moments lower that metal by about 10 meV per Pd atom) and rhombohedral Sb.", "The relaxed crystal is itself among the listed phases, one from OQMD.", "No lower state came from starting with parallel or opposed spins."]}, "run_times": {"relaxation_and_ground_state": ["The learned potential PET-MAD, first guess at the structure, which DFT may not use (10 atoms): 14 s on 4 vCPUs (AMD EPYC).", "r²SCAN single point, 9 runs: from 10 s (10 atoms, 144 k-points, light settings) to 39 s (20 atoms, 72 k-points, spin-polarised, light settings) on 4 vCPUs (AMD EPYC), summing to 3.1 min.", "r²SCAN single point, 2 runs (20 atoms, 72 k-points, spin-polarised, light settings): 18 to 24 s each on 16 vCPUs (AMD EPYC).", "r²SCAN relaxation (10 atoms, 192 k-points, 5 steps): 10 s on 16 vCPUs (AMD EPYC).", "r²SCAN single point with band energies (10 atoms, 196 k-points, bands at 121 k-points): 8 s on 16 vCPUs (AMD EPYC).", "r²SCAN single point with density of states (10 atoms, 72 k-points, 576-point k-mesh for the density of states): 21 s on 4 vCPUs (AMD EPYC).", "r²SCAN+SOC single point with density of states (10 atoms, 72 k-points, 576-point k-mesh for the density of states): 24 s on 16 vCPUs (AMD EPYC).", "Together these used 37 vCPU-minutes."]}}